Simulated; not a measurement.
{"series": "added O (2 for each (1×1) cell), on bare close-packed faces of the class: metal", "what_changes": "the material, and with it the slab's cell and thickness", "about": "These values are gathered from the members' own records, and the series may have further members that aren't given here. A pair of members is compared in the methods that have both. The methods disagree on it if two put it in opposite orders, each by more than any stated margin, and it's otherwise too close to tell if one is within that margin. Signs are counted likewise. A percentage is null where the mean size is within the margin. Agreement between methods doesn't show that they're right.", "quantities": [{"quantity": "the mean energy of 1/2 O₂(g) → O(surface), in eV", "methods_and_checks": ["r²SCAN+rVV10, on the lowest structures that a search on learned potentials and DFT's relaxations found. A mean or a change counts from the starting surface. RPBE and rev-vdW-DF2 are single points on the r²SCAN+rVV10 structures and lattice, and of those only rev-vdW-DF2 has dispersion. The cell keeps the untreated lattice, so a modified layer can be strained. Energies have no zero-point, thermal or spin–orbit terms, and none is a barrier. Against measurements, r²SCAN+rVV10 overbound atoms on metals by a mean 12% of their bonds (28% for halogens), where RPBE erred by 5%, and its shifts of levels were off by 38%. Both missed our marks."], "members": [{"member": "bare Ag(111), at 27.8 per nm²", "note": "Back bonds broken in the cell: 89. Added atoms that lie beneath a neighbour: 18. Atoms other than H, N, O, S and halogens that lie over 1.2 Å from the starting places that they best match: 28 Ag (up to 8.6 Å; 18 lifted by over 1.5 Å, and at most 8.4). With so many moved, another matching of the atoms could give far fewer broken and new bonds. New bonds among the surface's own atoms: 17 Ag–Ag. Its own record lists a doubt.", "r²SCAN+rVV10": -0.41, "RPBE": 0.06, "rev-vdW-DF2": -0.32}, {"member": "bare Al(111), at 29.0 per nm²", "note": "Back bonds broken in the cell: 72. Added atoms that lie beneath a neighbour: 24. Atoms other than H, N, O, S and halogens that lie over 1.2 Å from the starting places that they best match: 12 Al (up to 1.3 Å). With so many moved, another matching of the atoms could give far fewer broken and new bonds. The added atoms have parted a group of 12 of its own atoms from the rest, so which atom came from where is unsure.", "r²SCAN+rVV10": -5.24, "RPBE": -4.29, "rev-vdW-DF2": -5.06}, {"member": "bare Au(111), at 27.5 per nm²", "note": "Back bonds broken in the cell: 50. Added atoms that lie beneath a neighbour: 20. Atoms other than H, N, O, S and halogens that lie over 1.2 Å from the starting places that they best match: 16 Au (up to 3.8 Å; 8 lifted by over 1.5 Å, and at most 3.7). With so many moved, another matching of the atoms could give far fewer broken and new bonds.", "r²SCAN+rVV10": -0.14, "RPBE": 0.26, "rev-vdW-DF2": -0.13}, {"member": "bare Pt(111), at 30.0 per nm²", "note": "Back bonds broken in the cell: 42. Added atoms that lie beneath a neighbour: 9. Atoms other than H, N, O, S and halogens that lie over 1.2 Å from the starting places that they best match: 9 Pt (up to 3.3 Å; 9 lifted by over 1.5 Å, and at most 2.9). With so many moved, another matching of the atoms could give far fewer broken and new bonds. Its own record lists a doubt.", "r²SCAN+rVV10": -0.89, "RPBE": -0.48, "rev-vdW-DF2": -0.86}], "agreement": {"margin": 0.03, "all methods": {"on_each_member's_sign": {"agree": 2, "disagree": 2}, "on_each_pair's_order": {"agree": 6, "disagree": 0}}, "RPBE against r²SCAN+rVV10": {"on_each_member's_sign": {"agree": 2, "disagree": 2}, "on_each_pair's_order": {"agree": 6, "disagree": 0}, "mean_difference": 0.558, "mean_absolute_difference_as_percent_of_the_mean_size": 33.4, "mean_absolute_difference_in_changes_between_members_as_percent_of_their_mean_size": 10.8}, "rev-vdW-DF2 against r²SCAN+rVV10": {"on_each_member's_sign": {"agree": 4, "disagree": 0}, "on_each_pair's_order": {"agree": 6, "disagree": 0}, "mean_difference": 0.0775, "mean_absolute_difference_as_percent_of_the_mean_size": 4.6, "mean_absolute_difference_in_changes_between_members_as_percent_of_their_mean_size": 3.6}}}, {"quantity": "the change of the work function, in eV", "methods_and_checks": ["r²SCAN+rVV10, on the lowest structures that a search on learned potentials and DFT's relaxations found. A mean or a change counts from the starting surface. RPBE and rev-vdW-DF2 are single points on the r²SCAN+rVV10 structures and lattice, and of those only rev-vdW-DF2 has dispersion. The cell keeps the untreated lattice, so a modified layer can be strained. Energies have no zero-point, thermal or spin–orbit terms, and none is a barrier. Against measurements, r²SCAN+rVV10 overbound atoms on metals by a mean 12% of their bonds (28% for halogens), where RPBE erred by 5%, and its shifts of levels were off by 38%. Both missed our marks. A rebuilt layer's shift of levels depends on the structure that its search ended in, which all the methods share. In 76 such layers a second search moved it by a mean 22% (0.24 eV) in r²SCAN+rVV10, and by up to 2 eV, with a change of sign. It moved 78 plain overlayers' shifts by a mean 4%, and seven of those by 0.05 to 0.5 eV."], "members": [{"member": "bare Ag(111), at 27.8 per nm²", "note": "Its own record lists a doubt.", "r²SCAN+rVV10": 1.17, "RPBE": 1.04, "rev-vdW-DF2": 1.03}, {"member": "bare Al(111), at 29.0 per nm²", "r²SCAN+rVV10": -1.36, "RPBE": -1.21, "rev-vdW-DF2": -1.15}, {"member": "bare Au(111), at 27.5 per nm²", "r²SCAN+rVV10": 1.49, "RPBE": 1.43, "rev-vdW-DF2": 1.39}, {"member": "bare Pt(111), at 30.0 per nm²", "note": "Its own record lists a doubt.", "r²SCAN+rVV10": 0.03, "RPBE": 0.03, "rev-vdW-DF2": 0.05}], "agreement": {"margin": 0.03, "all methods": {"on_each_member's_sign": {"agree": 3, "disagree": 0, "too_close_to_tell": 1}, "on_each_pair's_order": {"agree": 6, "disagree": 0}}, "RPBE against r²SCAN+rVV10": {"on_each_member's_sign": {"agree": 3, "disagree": 0, "too_close_to_tell": 1}, "on_each_pair's_order": {"agree": 6, "disagree": 0}, "mean_difference": -0.01, "mean_absolute_difference_as_percent_of_the_mean_size": 8.4, "mean_absolute_difference_in_changes_between_members_as_percent_of_their_mean_size": 9.3}, "rev-vdW-DF2 against r²SCAN+rVV10": {"on_each_member's_sign": {"agree": 3, "disagree": 0, "too_close_to_tell": 1}, "on_each_pair's_order": {"agree": 6, "disagree": 0}, "mean_difference": -0.0025, "mean_absolute_difference_as_percent_of_the_mean_size": 11.6, "mean_absolute_difference_in_changes_between_members_as_percent_of_their_mean_size": 12.1}}}]}